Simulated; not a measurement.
{"formula": "Ba2MnPd3Sb4", "space_group": "P-4m2", "property": "Bader charges", "method": {"name": "r²SCAN+rVV10, with Bader's analysis of the density", "program": "our DFT code", "known_error": "In our tests on over 100 crystals, our DFT code's and VASP's mean charges of an element differed by 0.01 e in the median, and by about 0.3 e at most, in perchlorates, where our DFT code's match a calculation with all the electrons."}, "notes": ["Sites are numbered by element in the order of the structure's list, and are given only where an element's atoms differ by 0.05 e or more.", "A Bader charge is not an oxidation state: in a salt it's usually smaller, and in an alloy it also counts how the atoms share the space.", "Our own script averages the atoms' charges, and gives any maximum of the density on a bond between two like atoms of a non-metal or metalloid to those atoms.", "Electrons between the atoms, as in an electride, count as an atom's unless the density has a maximum there.", "The values leave out spin–orbit coupling.", "The remaining notes are on the crystal's structure and ground state.", "r²SCAN+rVV10 can give a metal moments that are too large, or that the real one lacks, and can choose the wrong order."], "caution": "The crystal's structure or ground state is in some doubt; see the notes after the results.", "structure": {"cell": {"a": 4.713, "c": 11.041}, "sites": [["Ba", "2g", 0, 0.5, 0.2501], ["Mn", "1a", 0, 0, 0], ["Pd", "1b", 0.5, 0.5, 0], ["Pd", "2g", 0, 0.5, 0.6214], ["Sb", "1c", 0.5, 0.5, 0.5], ["Sb", "1d", 0, 0, 0.5], ["Sb", "2g", 0, 0.5, 0.8694]], "relaxed_in": "r²SCAN+rVV10", "starting_structure": "a calculated one from the Alexandria database"}, "values": {"mean_charges_e": {"Ba": 1.28, "Mn": 0.64, "Pd": -0.65, "Sb": -0.31}, "charges_of_unlike_sites_e": {"Pd1": -0.59, "Pd2": -0.68, "Sb1": 0.03, "Sb2": 0.02, "Sb3": -0.65}, "mean_basin_volumes_Å3": {"Ba": 26.0, "Mn": 16.0, "Pd": 22.4, "Sb": 27.5}}, "ground_state": {"method": "r²SCAN+rVV10", "program": "our DFT code", "energy_above_hull_meV_per_atom": 0, "magnetic_order": "antiferromagnetic", "kind_of_order_is_decided_in_this_method": false}, "notes_on_the_results": {"notes": ["The remaining notes are on the crystal's structure and ground state.", "The magnetic order is undecided, since the lowest states are too close to rank with confidence."]}, "run_times": {"this_property": ["Our DFT code, r²SCAN+rVV10 single point with Bader charges (20 atoms, 256 k-points, spin-polarised): 1.8 min on 16 vCPUs (AMD EPYC)."]}}